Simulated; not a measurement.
{"formula": "NaPdPSe4", "space_group": "I4/mcm", "property": "effective masses", "method": {"name": "r²SCAN+rVV10 without spin–orbit coupling or phonons, as the bare bands' conductivity masses, averaged over each edge's carriers at 300 K", "program": "The DFT code and BoltzTraP2 26.3.1"}, "notes": ["A carrier's mass is the harmonic mean over directions.", "The distance to the next band is the least at one k-point, among the states within 0.1 eV of the edge.", "Coordinates of k are in the reciprocal axes of the conventional cell."], "caution": "Some of these results are doubtful; see the notes after them.", "values": {"electron_mass_mₑ": 0.45, "electron_masses_by_direction_mₑ": {"in the ab plane": 0.91, "along c": 0.23}, "electron_density_of_states_mass_mₑ": 1.1, "effective_density_of_conduction_states_at_300_K_per_cm3": 2.7e+19, "conduction_bottom_at": "zone-boundary point k = (0.5, 0.5, 0)", "distance_to_the_next_conduction_band_eV": 0.5, "hole_mass_mₑ": 1.1, "hole_masses_by_direction_mₑ": {"in the ab plane": 1.0, "along c": 1.5}, "hole_density_of_states_mass_mₑ": 1.1, "effective_density_of_valence_states_at_300_K_per_cm3": 2.9e+19, "valence_top_at": "zone-boundary point k = (0, 0, 1)", "distance_to_the_next_valence_band_eV": 0.49}, "structure": {"cell": {"a": 7.478, "c": 13.017}, "sites": [["Na", "4a", 0, 0, 0.25], ["Pd", "4d", 0, 0.5, 0], ["P", "4b", 0, 0.5, 0.25], ["Se", "16l", 0.158, 0.658, 0.1377]], "relaxed_in": "r²SCAN+rVV10", "starting_structure": "a calculated one, made by putting other elements into a structure from the Materials Project or the Crystallography Open Database and relaxing it with the learned potential PET-OMat"}, "ground_state": {"method": "r²SCAN+rVV10", "program": "dft", "energy_above_hull_meV_per_atom": 15, "magnetic_order": "none"}, "notes_on_the_results": {"notes": ["The gap of these bands, 0.96 eV, is well under HSE06's with spin–orbit coupling, 1.68, so a light band's mass is probably too light.", "The remaining notes are on the crystal's structure and ground state.", "At its size, the gap in r²SCAN+rVV10 is typically 20 to 40% too narrow, by our tests, and can be under half the real one."], "on_the_method": {"known_error": "These bands' gap is far from HSE06's, which our tests don't cover, and a light band's mass can then be off by a factor of two or more."}}, "run_times": {"this_property": ["r²SCAN+rVV10 single point with band energies (14 atoms, 3×3×3 k-mesh, bands at 22 k-points): 21 s on 4 vCPUs (Intel Xeon).", "r²SCAN+rVV10 single point with band energies, 5 runs (14 atoms, 3×3×3 k-mesh): from 10 s (bands at 253 k-points) to 28 s (bands at 132 k-points) on 16 vCPUs, summing to 87 s.", "BoltzTraP2, band interpolation and Boltzmann transport (14 atoms, 4 bands, 622 irreducible k-points): 9 s on 4 vCPUs (Intel Xeon).", "Together these used 25 vCPU-minutes."]}}